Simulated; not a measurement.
{"formula": "Na3CeF7", "space_group": "Cm", "property": "refractive index and optical absorption", "method": {"name": "r²SCAN by independent particles, moved to HSE06's gap, without excitons, local fields, phonons or spin–orbit coupling", "program": "dft", "known_error": "In our tests on 54 crystals with direct gaps over 1.2 eV, it missed the refractive index measured below the gap by 3% on average, while Abbe numbers were about a quarter too high, and absorption near the edge was often only half the measured."}, "notes": ["r²SCAN misplaces the f levels of Ce, so the transitions from or to them are unreliable.", "The onsets share the error of HSE06's gap. In our three tests on gaps that end in an empty f level, HSE06 without spin–orbit coupling lay 0 to 1.1 eV above the measured optical gap.", "Coordinates of k are in the reciprocal axes of the conventional cell.", "The remaining notes are on the crystal's structure and ground state.", "The gap of a halide in r²SCAN is typically 25 to 35% too narrow, by our tests."], "caution": "Some of these results are doubtful; see the notes after them.", "values": {"refractive_index_at_long_wavelengths": 1.46, "electronic_permittivity": 2.14, "refractive_index_at_589_nm": 1.48, "refractive_index_at_589_nm_by_polarisation": {"at 23° from a": 1.47, "at 16° from c": 1.48, "along b": 1.5}, "birefringence_at_long_wavelengths": 0.029, "birefringence_at_589_nm": 0.031, "abbe_number": 36, "onset_of_direct_absorption_at_1_per_μm_eV": 5.13, "onset_above_band_gap_eV": 0.01, "onset_of_direct_absorption_at_10_per_μm_eV": 5.3, "direct_absorption_at_589_nm_per_μm": 0, "efficiency_of_an_ideal_solar_cell_0.5_μm_thick_by_direct_absorption_percent": 0.0}, "structure": {"cell": {"a": 8.163, "b": 7.467, "c": 6.902, "beta": 128.79}, "sites": [["Na", "2a", 0, 0, 0], ["Na", "4b", -0.0077, 0.2746, 0.5593], ["Ce", "2a", 0.4547, 0, 0.0035], ["F", "2a", 0.1026, 0, 0.7608], ["F", "2a", 0.3926, 0, 0.2763], ["F", "2a", 0.6548, 0, 0.8825], ["F", "4b", 0.1468, 0.2761, 0.2444], ["F", "4b", 0.3402, 0.2354, 0.7524]], "relaxed_in": "r²SCAN", "starting_structure": "a calculated one from the Materials Project"}, "ground_state": {"method": "r²SCAN", "program": "dft", "energy_above_hull_meV_per_atom": 25, "magnetic_order": "none"}, "notes_on_the_results": {"notes": ["Every transition is moved up by 1.85 eV, which makes the least direct gap 5.13 eV, as in HSE06. That is also its band gap, to within 0.02 eV.", "The transition across r²SCAN's least direct gap, at the zone-boundary point k = (0, 0, 0.5), is forbidden or nearly so: its Kane energy 2|p|²/m is under 0.01 eV. No transition at that point up to 3.0 eV higher has a mean Kane energy of 1 eV.", "The polarisations' onsets lie close together: their spread, from where one reaches 1 per μm to where all do, is 0.07 eV.", "Up to 12 eV, the mean ε₂, smoothed by 0.1 eV, has peaks of 1.8 at 5.7 eV and 1.1 at 7.6 eV.", "Spin–orbit coupling, which is left out, narrows the least direct gap by 0.13 eV, and may move the onsets by as much."]}, "run_times": {"this_property": ["HSE06 single point with band energies (11 atoms, 32 k-points, bands at 3 k-points): 45 s on 16 vCPUs (Intel Xeon).", "r²SCAN single point with independent-particle optics (11 atoms, 100 k-points, 91 bands, k·p interpolation between the k-points): 62 s on 4 vCPUs (Intel Xeon).", "r²SCAN single point with independent-particle optics (11 atoms, 100 k-points, 1 k-point for the optics, 31 empty bands): 31 s on 4 vCPUs (Intel Xeon).", "Together these used 18 vCPU-minutes."]}}